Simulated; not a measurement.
{"formula": "Y3Fe8Ni", "space_group": "R-3m", "property": "magnetic moments under pressure", "method": {"name": "r²SCAN, from cells of slightly less and more volume with the shape and atoms relaxed, at 0 K", "program": "dft", "known_error": "In our tests of r²SCAN on three strongly magnetic metals, the net moment's fall with pressure was within 12% of the measured one in two of them, but three times too small in YFe₂, and in 29 crystals whose d ln m/d ln V was 1 or more, another meta-GGA found no magnetic order in half, and typically differed by a factor of two in the rest."}, "notes": ["The remaining notes are on the crystal's structure and ground state.", "r²SCAN puts the magnetic metals Cr, Fe and Co too low in energy beside many of their compounds, so one that has been made can seem unstable, most of all where that element is among its competing phases.", "r²SCAN can give a metal moments that are too large, or that the real one lacks, and can choose the wrong order."], "structure": {"cell": {"a": 5.136, "c": 24.579}, "sites": [["Y", "3a", 0, 0, 0], ["Y", "6c", 0, 0, 0.1419], ["Fe", "6c", 0, 0, 0.3328], ["Fe", "18h", 0.1665, 0.8335, 0.2523], ["Ni", "3b", 0, 0, 0.5]], "relaxed_in": "r²SCAN", "starting_structure": "a calculated one from the Open Quantum Materials Database"}, "values": {"log_moment_slope_with_log_volume": 0.72, "hydrostatic_bulk_modulus_GPa": 109}, "ground_state": {"method": "r²SCAN", "program": "dft", "energy_above_hull_meV_per_atom": 28, "magnetic_order": "ferromagnetic"}, "notes_on_the_results": {"notes": ["With 2% less and more volume (steps of 0.02 in ln V), and the shape and atoms relaxed, in the same magnetic order, the pressure changes by +2.28 and −2.06 GPa, which is a bulk modulus of 109 GPa. Each 1% of volume changes a by 0.39% and c by 0.23%.", "The integral of the spin density's size, which is 2.21 μB per atom, changes by −1.43% when squeezed and by +1.44% when stretched, so d ln m/d ln V is 0.72. The net moment changes by −0.195 and +0.211 μB per formula unit."]}, "run_times": {"this_property": ["r²SCAN relaxation in a fixed cell, 5 runs (12 atoms, 500 k-points, spin-polarised): from 19 s to 67 s (both of those: 4 steps) on 16 vCPUs, summing to 3.1 min."]}}